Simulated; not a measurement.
{"formula": "GdNi4B", "space_group": "P6/mmm", "property": "surface energy and work function", "of": {"face": "(0 0 0 1)", "terminations": ["GdNi2, with 3 Ni at 2.01 Å beneath it as cut", "3 Ni, with GdB2 at 1.43 Å beneath it as cut"]}, "method": {"name": "r²SCAN on a slab", "program": "dft", "known_error": "In our r²SCAN tests on four faces of Fe and Ni, work functions were 0.25 to 1.0 eV too low, and Fe's mean surface energy matched measurement; other magnets' are untested."}, "notes": ["The slab was started in the crystal's magnetic order, and no other was tried at the face.", "The surface stress is rough: in our test on one face of a metal, it went from 0.8 to 1.9 N/m with the mesh and the thickness.", "The moments are sizes, for each element's outermost atoms, however deep those lie. Each is within a sphere whose radius is about 0.4 of its atom's shortest bond, so a change in that bond at the face changes the value by that alone.", "The cut breaks 28.1 Gd–Ni (3.20 Å), 28.1 Ni–Ni (2.47 Å) and 4.7 Gd–Gd (3.44 Å) bonds per nm², for the two new faces together.", "The slab's two sides differ, so its energy and stress are their means, and any pair of numbers is in the order of the terminations.", "The slab is bare and stoichiometric. A learned potential (PET-OMat, with Tb for Gd) chose its cut and starting positions, from which r²SCAN relaxed it, with its middle held. A reconstruction may have been missed, and no other thickness was tried.", "The remaining notes are on the crystal's structure and ground state.", "r²SCAN can choose the wrong magnetic order in a metal."], "values": {"mean_surface_energy_J_per_m2": 1.98, "work_function_eV": [4.02, 4.87], "mean_tensile_surface_stress_averaged_over_directions_N_per_m": 1.4, "outer_atoms_move_out_from_slab_middle_A": [{"Gd": 0.08, "Ni": -0.05}, {"Ni": -0.06}], "moment_within_spheres_of_topmost_atoms_μB": [{"Gd": 7.08}, {"Gd": 7.0}], "their_moment_within_spheres_in_the_crystal_μB": [{"Gd": 7.05}, {"Gd": 7.04}]}, "structure": {"cell": {"a": 4.966, "c": 6.889}, "sites": [["Gd", "1a", 0, 0, 0], ["Gd", "1b", 0, 0, 0.5], ["Ni", "2c", "1/3", "2/3", 0], ["Ni", "6i", 0.5, 0, 0.2922], ["B", "2d", "1/3", "2/3", 0.5]], "relaxed_in": "r²SCAN", "starting_structure": "a calculated one from the Materials Project", "slab": {"atoms": 24, "thickness_A": 13.8, "surface_cell": {"a": 4.97, "b": 4.97, "gamma": 120.0}}}, "ground_state": {"method": "r²SCAN", "program": "dft", "energy_above_hull_meV_per_atom": 0, "magnetic_order": "ferromagnetic"}, "run_times": {"this_property": ["The learned potential PET-OMat, first guess at the structure, which DFT may not use (12 atoms): 9 s on 4 vCPUs (Intel Xeon).", "The learned potential PET-OMat, screening and relaxations of candidate slabs, 3 runs (at most 96 atoms): from 66 s (1 face) to 2.9 min (12 faces) on 16 vCPUs, summing to 5.3 min.", "r²SCAN relaxation in a fixed cell, 4 runs (spin-polarised, cell with vacuum, 5 steps): from 31 s (24 atoms, 64 k-points) to 9.0 min (72 atoms, 20 k-points) on 16 vCPUs, summing to 17 min.", "r²SCAN single point, 8 runs (spin-polarised): from 15 s (12 atoms, 1,210 k-points) to 9.5 min (72 atoms, 42 k-points, cell with vacuum) on 16 vCPUs, summing to 26 min.", "Together these used 13 vCPU-hours.", "These runs were for 4 cuts of its faces together."]}}